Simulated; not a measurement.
{"reaction": "Si2Cl6 → Si(SiCl3)Cl2 + Cl", "what": "Loss of Cl from hexachlorodisilane (HCDS) as a radical, in the gas", "ligands": {"SiCl3": "trichlorosilyl"}, "about": "Each species is calculated as one uncharged molecule in vacuum, in its lowest form found, whatever its form in a real solid, liquid or vapour. Molecules are chosen to fill series, and some have never been made.", "series": ["Loss of Cl from SiCl3Z as a radical, in the gas"], "method": {"program": "The DFT code, in Gaussian basis sets, with all electrons and scalar relativity (X2C).", "structures": "Shapes, conformers and spins were searched with the learned potential OrbMol-v2. The lowest few of each spin were then relaxed in PBE0-D3(BJ), which also gave the harmonic vibrations. That used x2c-TZVPPall on C and H, and the energies' basis on other atoms.", "energies": "Single points on those structures, each with a search for lower electronic states, in x2c-TZVPPall (quadruple zeta from K on) with added diffuse functions, and with no counterpoise correction. Open shells are unrestricted, and so is a singlet where that lowers it. Each species has the spin that is lowest in ωB97M-V, which is the main method. ωB97M(2) is a double hybrid.", "CCSD(T)": "On restricted Hartree–Fock orbitals, in x2c-TZVPPall, plus MP2's change on going to x2c-QZVPPall with added diffuse functions. Hf to Hg instead have cc-pwCVTZ-PP and cc-pwCVQZ-PP, with core potentials. The valence is correlated, with any shells just under it, and the rest is frozen. It isn't extrapolated to a complete basis.", "thermal_terms": "An ideal gas at 1 bar, of rigid rotors with PBE0-D3(BJ)'s unscaled harmonic vibrations. The entropy of modes under about 100 cm⁻¹ is damped by Grimme's formula. Only one conformer counts, so entropies and free energies of floppy molecules are rough. All the methods share these terms, and the spin–orbit shift.", "charges_and_bond_orders": "Intrinsic charges and spin populations come from the DFT code's own form of intrinsic atomic orbitals, and bond orders are Wiberg–Mayer indices in similar orbitals.", "spin_orbit_coupling": "Only degenerate radicals' first-order lowering is counted, from their PBE0 orbitals, or for a free atom from the DFT code's built-in PBE atom."}, "check_against_measurements": "On 36 measured main-group bond enthalpies (nearly all to H, halogens or alkyls, and none of them to Ga or In), ωB97M-V is off by a mean of 10 kJ/mol (3.1%), and passes the marks that were set beforehand. Its changes between like molecules are 18% off, and 40 of the 40 clear ones have the right sign. The other methods' mean errors are PBE0-D3(BJ) 4.7% on 39, r²SCAN-D4 5.4% on 39, ωB97M(2) 3.3%, CCSD(T) 3.3% on 38. Cases that the two ωB97M functionals were probably fitted to don't count for those.", "check_of_the_search": "Of 139 random reactions that were searched again, with 2.5 times the effort and other random starts, 0 of 263 species and 2 of 32 saddles came out over 4 kJ/mol lower. The largest fall in a barrier was 41 kJ/mol (13%). The reaction enthalpies moved by a mean of 0.1 kJ/mol (0.04%). That leaves out 1 whose repeat hadn't ended.", "products_less_reactants": {"enthalpy_at_298_K_kJ_per_mol": {"ωB97M-V": 452.7, "PBE0-D3(BJ)": 436.8, "r²SCAN-D4": 436.2, "ωB97M(2)": 450.2, "CCSD(T)": 444.2}, "agreement": "The 5 values agree on its sign. They span 17 kJ/mol, or 4% of ωB97M-V's.", "its_parts_kJ_per_mol": {"ωB97M-V electronic energy": 459.6, "spin–orbit shift": -3.7, "PBE0-D3(BJ) zero-point energy": -5.8, "heating to 298 K": 2.5}, "PBE0-D3(BJ)_entropy_at_298_K_J_per_mol_K": 158, "ωB97M-V_Gibbs_energy_at_1_bar_kJ_per_mol": {"298 K": 406, "500 K": 373, "700 K": 341}, "D3(BJ)_dispersion's_part_of_PBE0's_value_kJ_per_mol": 8.4}, "the_broken_bond_in_PBE0-D3(BJ)": {"ligand": "Cl", "distances_Å": {"Si–Cl": 2.032}, "bond_order": 0.9, "relaxed_force_constant_N_per_m": 293, "ligand's_intrinsic_charge_e": -0.28, "ligand's_Bader_charge_e": -0.74, "electronic_energy_to_part_the_unrelaxed_fragments_kJ_per_mol": 444, "their_relaxation_afterwards_kJ_per_mol": {"the rest": -1, "the ligand": 0}}, "ceilings_on_the_rate": {"method": "A rough ceiling, as no path was searched: the equilibrium constant, times the rate at which the two products would rejoin if every collision of hard spheres 5 Å across did so, and at most kT/h. A barrier to rejoining, a change of spin or the need to line up makes the real rate lower, perhaps by powers of ten. It's the forward rate alone, in the high-pressure limit, so a small molecule at a reactor's pressure can be far slower, and a surface far faster. The rates aren't checked against measurements, and an error of 10 kJ/mol changes one 8-fold at 300 °C. The methods share their entropies, whose error can be tenfold too, and isn't in the spread.", "200 °C": {"log10_of_the_rate_per_s": {"ωB97M-V": -31.9, "PBE0-D3(BJ)": -30.1, "r²SCAN-D4": -30.0, "ωB97M(2)": -31.6, "CCSD(T)": -30.9}, "spread_across_methods_in_powers_of_ten": 1.8, "in_ωB97M-V": {"set_by": "the products' parting", "ΔH_kJ_per_mol": 453, "log10_of_the_prefactor_of_exp(−ΔH/RT)_per_s": 18.1}}, "300 °C": {"log10_of_the_rate_per_s": {"ωB97M-V": -23.2, "PBE0-D3(BJ)": -21.7, "r²SCAN-D4": -21.6, "ωB97M(2)": -22.9, "CCSD(T)": -22.4}, "spread_across_methods_in_powers_of_ten": 1.5, "in_ωB97M-V": {"set_by": "the products' parting", "ΔH_kJ_per_mol": 453, "log10_of_the_prefactor_of_exp(−ΔH/RT)_per_s": 18.1}}, "400 °C": {"log10_of_the_rate_per_s": {"ωB97M-V": -17.0, "PBE0-D3(BJ)": -15.8, "r²SCAN-D4": -15.8, "ωB97M(2)": -16.8, "CCSD(T)": -16.4}, "spread_across_methods_in_powers_of_ten": 1.3, "in_ωB97M-V": {"set_by": "the products' parting", "ΔH_kJ_per_mol": 453, "log10_of_the_prefactor_of_exp(−ΔH/RT)_per_s": 18.1}}}, "species": [{"species": "Si2Cl6", "name": "hexachlorodisilane (HCDS)", "formula": "Cl6Si2", "spin": "singlet", "starts_relaxed": {"by the learned potential": 16, "by DFT, until clearly higher": 3}, "in_PBE0-D3(BJ)": {"bonds_to_the_centre": [{"ligand": "SiCl3", "count": 1, "distances_Å": {"Si–Si": 2.329}, "bond_order": 0.79, "relaxed_force_constant_N_per_m": 182, "ligand's_intrinsic_charge_e": 0.0}, {"ligand": "Cl", "count": 3, "distances_Å": {"Si–Cl": 2.032}, "bond_order": 0.9, "relaxed_force_constant_N_per_m": 293, "ligand's_intrinsic_charge_e": -0.28}], "angles_degrees": {"Cl–Si–Cl": [110], "Cl–Si–Si": [109]}, "centre's_charge_e": {"intrinsic": 0.85, "Bader": 2.22}, "dipole_moment_D": 0.01, "highest_filled_level_eV": -8.73, "orbital_gap_eV": 7.58, "zero_point_energy_kJ_per_mol": 32.0, "entropy_at_298_K_J_per_mol_K": 446, "strongest_harmonic_infrared_bands_[cm⁻¹,km/mol]": [[171, 6], [239, 42], [462, 140], [611, 524]], "atoms_Å": "Si 0.000 0.000 0.000; Cl -0.511 -1.339 -3.262; Si -0.413 -1.884 -1.306; Cl 1.088 -3.229 -1.048; Cl -2.180 -2.715 -0.741; Cl -1.508 1.338 -0.259; Cl 0.100 -0.547 1.955; Cl 1.762 0.840 -0.565"}}, {"species": "Si(SiCl3)Cl2", "name": "dichloro(trichlorosilyl)silicon", "formula": "Cl5Si2", "spin": "doublet", "⟨S²⟩_in_ωB97M-V": 0.752, "starts_relaxed": {"by the learned potential": 24, "by DFT, until clearly higher": 4}, "in_PBE0-D3(BJ)": {"bonds_to_the_centre": [{"ligand": "SiCl3", "count": 1, "distances_Å": {"Si–Si": 2.347}, "bond_order": 0.84, "relaxed_force_constant_N_per_m": 154, "ligand's_intrinsic_charge_e": 0.01}, {"ligand": "Cl", "count": 2, "distances_Å": {"Si–Cl": 2.049}, "bond_order": 0.97, "relaxed_force_constant_N_per_m": 273, "ligand's_intrinsic_charge_e": -0.27}], "angles_degrees": {"Cl–Si–Cl": [110], "Cl–Si–Si": [108]}, "centre's_charge_e": {"intrinsic": 0.54, "Bader": 1.54}, "centre's_intrinsic_spin_population": 0.73, "dipole_moment_D": 0.6, "highest_filled_level_eV": -6.85, "orbital_gap_eV": 3.23, "zero_point_energy_kJ_per_mol": 26.2, "entropy_at_298_K_J_per_mol_K": 439, "strongest_harmonic_infrared_bands_[cm⁻¹,km/mol]": [[197, 12], [236, 17], [482, 146], [580, 72], [602, 341]], "atoms_Å": "Si 0.000 0.000 0.000; Cl -0.272 1.704 3.204; Si -1.338 0.680 1.805; Cl -2.821 1.874 1.088; Cl -2.151 -0.977 2.662; Cl 0.821 1.674 -0.849; Cl 1.488 -1.206 0.726"}}, {"species": "Cl", "name": "chlorine atom", "formula": "Cl", "smiles": "[Cl]", "spin": "doublet", "⟨S²⟩_in_ωB97M-V": 0.752}], "run_times": ["search over shapes, conformers and spins, with the learned potential OrbMol-v2, 2 runs (7 to 8 atoms): 18 to 21 s each on 4 vCPUs (AMD EPYC).", "PBE0-D3(BJ) relaxations and vibrations, in the DFT code (8 atoms): 213 s on 8 vCPUs (AMD EPYC).", "single points in four functionals, with PBE0's charges and bond orders, in the DFT code (8 atoms): 32 s on 8 vCPUs (AMD EPYC).", "PBE0-D3(BJ) relaxations and vibrations, in the DFT code, 2 runs (1 to 7 atoms): 5 to 533 s each on 4 vCPUs (AMD EPYC, Intel Xeon).", "single points in four functionals, with PBE0's charges and bond orders, in the DFT code, 2 runs (1 to 7 atoms): 7 to 40 s each on 4 vCPUs (AMD EPYC, Intel Xeon).", "CCSD(T) in a triple-zeta basis, and MP2 in a quadruple-zeta one, in the DFT code, 2 runs (7 to 8 atoms): 58 to 193 s each on 16 vCPUs (AMD EPYC).", "CCSD(T) in a triple-zeta basis, and MP2 in a quadruple-zeta one, in the DFT code (1 atoms): 4 s on 4 vCPUs (AMD EPYC).", "PBE0-D3(BJ) single points of the two unrelaxed fragments, in the DFT code (7 atoms): 5 s on 4 vCPUs (AMD EPYC)."]}